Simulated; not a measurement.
{"series": "H, at the vacancy that N240 leaves in a stack of Si₃N₄ on the polar faces of Al₀.₂₅Ga₀.₇₅N, and in stacks of the same bonding, by the channel's share of Al", "what_changes": "the channel's share of Al", "about": "These values are gathered from the members' own records, and the series may have further members that aren't given here. A pair of members is compared in the methods that have both. The methods disagree on it if two put it in opposite orders, each by more than any stated margin, and it's otherwise too close to tell if one is within that margin. Signs are counted likewise. A percentage is null where the mean size is within the margin. Agreement between methods doesn't show that they're right.", "quantities": [{"quantity": "the binding energy against the free atoms or radicals, in eV, with the Fermi level at mid-gap in the material that each member names", "methods_and_checks": [{"for": ["0%: a vacancy of N, with GaN"], "about": "Plane-wave PAW DFT, with waves that fade out about a cutoff of 510 eV and end at 561, the one k-point (¼, ¼, ¼) and 0.01 eV of Gaussian smearing. The meta-GGA r²SCAN and the screened hybrid HSE06 each relaxed all the atoms, at a fixed lattice. The learned potential PET-MAD proposed the forms. Each defect is in its lowest held charge, and a group such as OH is whole unless a note says otherwise. A layer's band edges are calculated apart, in the same functional on a k-mesh, and lined up by the potential at its inner atoms. They are the bulk material's, and lack a thin layer's confinement, though a monolayer's are those of the lone sheet. A crystal's have r²SCAN's shift from spin–orbit coupling, which nothing else has, and a glass's lie in the tails of its bands. Against 10 measured activation energies of H₂'s reaction with dangling bonds and of the H's loss, with zero-point terms, HSE06 was 0.35 eV off on average (16% of their size). That missed our marks, but beat predicting no change between like cases. The others' mean misses were: HISS 0.36 eV (17%), r²SCAN 0.39 eV (18%). At the Si and Ge of a channel, its barriers counted from H₂ in the gas were on average 0.33 eV too low (21%), and its energies to free an H atom 0.48 eV too high (18%). Some of the measured barriers count from H₂ dissolved in the oxide, which could move that first error by 0.1 eV (6%) either way. Those are all in Si, SiGe, SiC or SiO₂, and no other material's, passivant's or step's energy was checked. r²SCAN's anharmonic X–H stretches were on average 2.6% from 12 measured ones, some of them on free surfaces. That failed our check, as it did no better between like cases than predicting no change. Against 10 measured levels of dangling bonds at Si and SiC under SiO₂, HSE06 was 0.58 eV off on average (28% of the gap). That failed our check, as it did no better between like cases than predicting no change. On Si its +1/0 levels were on average 0.31 eV too low (28%), and its 0/−1 levels 0.13 eV too high (12%). On SiC those of a C adatom over a second-layer C, which may not be the measured centre, were 2.01 eV too high (62%). On the hollow site, which was tried afterwards, its +1/0 level was 0.43 eV too low (13%), and its 0/−1 level 0.92 eV too high (28%). Against 46 measured levels of main-group defects in bulk crystals, placed in the middle of such stacks' channels, HSE06 gave a value for 43, and was 0.13 eV off on average (7% of the gap). That missed our marks, but beat predicting no change between like cases. Against 24 measured levels of transition metals placed likewise, HSE06 was 0.18 eV off on average (13% of the gap). That passed our check. Against 9 measured levels in insulators, which are less surely assigned, HSE06 gave a value for 7, and was 0.54 eV off on average (8% of the insulator's calculated gap), mostly too low. That missed our marks, but beat predicting no change between like cases. Against 36 measured valence offsets at insulators, HSE06 was 0.73 eV off on average (36% of their size), mostly too low. That missed our marks, but beat predicting no change between like cases. HSE06's isotropic hyperfine couplings were a median of 22% from 9 measured ones. That missed our marks, but beat predicting no change between like cases. For Si₃N₄ on the polar faces of GaN, the HSE06 barrier for holes from amorphous Si₃N₄ into GaN, at its (0001) face, is 0.10 eV (23%) over the median of 4 laboratories' measurements, which span 1.6 eV. For Si₃N₄ on the polar faces of GaN, the HSE06 barrier for holes from GaN into amorphous Si₃N₄, at its (000-1) face, is 0.51 eV (11% of the latter layer's calculated gap) under the median of 2 laboratories' measurements. At the nitride's K centre (a dangling bond on Si with three N behind it), HSE06 had the neutral's spin on that Si, as measured, at 6 of 6 sites, and the measured negative U at 2 of 6 sites (with no value at 1). The mean of its two levels was 1.22 eV too low (27% of the gap). This is no independent check. "}, {"for": ["25%: a vacancy of N, with Al₀.₂₅Ga₀.₇₅N"], "about": "Plane-wave PAW DFT, with waves that fade out about a cutoff of 510 eV and end at 561, the one k-point (¼, ¼, ¼) and 0.01 eV of Gaussian smearing. The meta-GGA r²SCAN and the screened hybrid HSE06 each relaxed all the atoms, at a fixed lattice. The learned potential PET-MAD proposed the forms. Each defect is in its lowest held charge, and a group such as OH is whole unless a note says otherwise. A layer's band edges are calculated apart, in the same functional on a k-mesh, and lined up by the potential at its inner atoms. They are the bulk material's, and lack a thin layer's confinement, though a monolayer's are those of the lone sheet. A crystal's have r²SCAN's shift from spin–orbit coupling, which nothing else has, and a glass's lie in the tails of its bands. Against 10 measured activation energies of H₂'s reaction with dangling bonds and of the H's loss, with zero-point terms, HSE06 was 0.35 eV off on average (16% of their size). That missed our marks, but beat predicting no change between like cases. The others' mean misses were: HISS 0.36 eV (17%), r²SCAN 0.39 eV (18%). At the Si and Ge of a channel, its barriers counted from H₂ in the gas were on average 0.33 eV too low (21%), and its energies to free an H atom 0.48 eV too high (18%). Some of the measured barriers count from H₂ dissolved in the oxide, which could move that first error by 0.1 eV (6%) either way. Those are all in Si, SiGe, SiC or SiO₂, and no other material's, passivant's or step's energy was checked. r²SCAN's anharmonic X–H stretches were on average 2.6% from 12 measured ones, some of them on free surfaces. That failed our check, as it did no better between like cases than predicting no change. Against 10 measured levels of dangling bonds at Si and SiC under SiO₂, HSE06 was 0.58 eV off on average (28% of the gap). That failed our check, as it did no better between like cases than predicting no change. On Si its +1/0 levels were on average 0.31 eV too low (28%), and its 0/−1 levels 0.13 eV too high (12%). On SiC those of a C adatom over a second-layer C, which may not be the measured centre, were 2.01 eV too high (62%). On the hollow site, which was tried afterwards, its +1/0 level was 0.43 eV too low (13%), and its 0/−1 level 0.92 eV too high (28%). Against 46 measured levels of main-group defects in bulk crystals, placed in the middle of such stacks' channels, HSE06 gave a value for 43, and was 0.13 eV off on average (7% of the gap). That missed our marks, but beat predicting no change between like cases. Against 24 measured levels of transition metals placed likewise, HSE06 was 0.18 eV off on average (13% of the gap). That passed our check. Against 9 measured levels in insulators, which are less surely assigned, HSE06 gave a value for 7, and was 0.54 eV off on average (8% of the insulator's calculated gap), mostly too low. That missed our marks, but beat predicting no change between like cases. Against 36 measured valence offsets at insulators, HSE06 was 0.73 eV off on average (36% of their size), mostly too low. That missed our marks, but beat predicting no change between like cases. HSE06's isotropic hyperfine couplings were a median of 22% from 9 measured ones. That missed our marks, but beat predicting no change between like cases. For Si₃N₄ on the polar faces of Al₀.₂₅Ga₀.₇₅N, the HSE06 barrier for holes from Al₀.₂₅Ga₀.₇₅N into amorphous Si₃N₄, at its (0001) face, is 0.83 eV (19% of the latter layer's calculated gap) under one laboratory's measurement. For Si₃N₄ on the polar faces of Al₀.₂₅Ga₀.₇₅N, the HSE06 barrier for electrons from Al₀.₂₅Ga₀.₇₅N into amorphous Si₃N₄, at its (0001) face, is 0.70 eV (94%) over one laboratory's measurement. At the nitride's K centre (a dangling bond on Si with three N behind it), HSE06 had the neutral's spin on that Si, as measured, at 6 of 6 sites, and the measured negative U at 2 of 6 sites (with no value at 1). The mean of its two levels was 1.22 eV too low (27% of the gap). This is no independent check. "}], "members": [{"member": "0%: a vacancy of N, with GaN", "note": "At mid-gap HSE06 has the charge +1 when bare, and 0 with the passivant. In HSE06's charge +2 the passivant has left the vacancy's neighbours, and bonds only to N276. That charge's energies and levels are those of the open vacancy with the passivant beside it. In HSE06's charge +1 the passivant has left the vacancy's neighbours, and bonds only to N291. The stack's own H159 lies within 1.2 Å of the vacant site, so that charge's energies and levels aren't those of an open vacancy. In HSE06's charge 0 the passivant has left the vacancy's neighbours, and bonds only to N291. The stack's own H159 lies within 1.2 Å of the vacant site, so that charge's energies and levels aren't those of an open vacancy. Bare: In charge 0 the atoms ended in different forms in HSE06 and r²SCAN, so part of their difference is one of structure. Bare: In HSE06's charge +1, 0 and −1 one of the stack's own H atoms has left its bond (N153–H154), which makes another defect. Its energy and levels include that reaction. With the passivant: In charge +2 the atoms ended in different forms in HSE06 and r²SCAN, so part of their difference is one of structure. With the passivant: In HSE06's charge +2, +1 and 0 one of the stack's own H atoms has left its bond (N153–H154, Ga136–H159 and N185–H186), which makes another defect. Its energy and levels include that reaction.", "HISS": 2.81}, {"member": "25%: a vacancy of N, with Al₀.₂₅Ga₀.₇₅N", "note": "At mid-gap HSE06 has the charge +1 when bare, and +2 with the passivant. In HSE06's charge +2 the passivant has left the vacancy's neighbours, and bonds only to N261. That charge's energies and levels are those of the open vacancy with the passivant beside it. In HSE06's charge +1 the passivant has left the vacancy's neighbours, and bonds only to N291. That charge's energies and levels are those of the open vacancy with the passivant beside it. Bare: In HSE06's charge +1, 0 and −1 one of the stack's own H atoms has left its bond (N155–H156), which makes another defect. Its energy and levels include that reaction. With the passivant: In HSE06's charge +2 the stack has rebonded well beyond the defect, and an atom over 5 Å away has moved by over 1 Å. Its energy and levels include that rearrangement. With the passivant: In HSE06's charge +2 one of the stack's own H atoms has left its bond (N155–H156), which makes another defect. Its energy and levels include that reaction.", "HSE06": 3.01, "HISS": 3.02, "r²SCAN": 2.86}]}, {"quantity": "the energy that passivation takes up, in eV, with atoms exchanged with their elements and the Fermi level at mid-gap in the material that each member names", "methods_and_checks": [{"for": ["0%: a vacancy of N, with GaN"], "about": "Plane-wave PAW DFT, with waves that fade out about a cutoff of 510 eV and end at 561, the one k-point (¼, ¼, ¼) and 0.01 eV of Gaussian smearing. The meta-GGA r²SCAN and the screened hybrid HSE06 each relaxed all the atoms, at a fixed lattice. The learned potential PET-MAD proposed the forms. Each defect is in its lowest held charge, and a group such as OH is whole unless a note says otherwise. A layer's band edges are calculated apart, in the same functional on a k-mesh, and lined up by the potential at its inner atoms. They are the bulk material's, and lack a thin layer's confinement, though a monolayer's are those of the lone sheet. A crystal's have r²SCAN's shift from spin–orbit coupling, which nothing else has, and a glass's lie in the tails of its bands. Against 10 measured activation energies of H₂'s reaction with dangling bonds and of the H's loss, with zero-point terms, HSE06 was 0.35 eV off on average (16% of their size). That missed our marks, but beat predicting no change between like cases. The others' mean misses were: HISS 0.36 eV (17%), r²SCAN 0.39 eV (18%). At the Si and Ge of a channel, its barriers counted from H₂ in the gas were on average 0.33 eV too low (21%), and its energies to free an H atom 0.48 eV too high (18%). Some of the measured barriers count from H₂ dissolved in the oxide, which could move that first error by 0.1 eV (6%) either way. Those are all in Si, SiGe, SiC or SiO₂, and no other material's, passivant's or step's energy was checked. r²SCAN's anharmonic X–H stretches were on average 2.6% from 12 measured ones, some of them on free surfaces. That failed our check, as it did no better between like cases than predicting no change. Against 10 measured levels of dangling bonds at Si and SiC under SiO₂, HSE06 was 0.58 eV off on average (28% of the gap). That failed our check, as it did no better between like cases than predicting no change. On Si its +1/0 levels were on average 0.31 eV too low (28%), and its 0/−1 levels 0.13 eV too high (12%). On SiC those of a C adatom over a second-layer C, which may not be the measured centre, were 2.01 eV too high (62%). On the hollow site, which was tried afterwards, its +1/0 level was 0.43 eV too low (13%), and its 0/−1 level 0.92 eV too high (28%). Against 46 measured levels of main-group defects in bulk crystals, placed in the middle of such stacks' channels, HSE06 gave a value for 43, and was 0.13 eV off on average (7% of the gap). That missed our marks, but beat predicting no change between like cases. Against 24 measured levels of transition metals placed likewise, HSE06 was 0.18 eV off on average (13% of the gap). That passed our check. Against 9 measured levels in insulators, which are less surely assigned, HSE06 gave a value for 7, and was 0.54 eV off on average (8% of the insulator's calculated gap), mostly too low. That missed our marks, but beat predicting no change between like cases. Against 36 measured valence offsets at insulators, HSE06 was 0.73 eV off on average (36% of their size), mostly too low. That missed our marks, but beat predicting no change between like cases. HSE06's isotropic hyperfine couplings were a median of 22% from 9 measured ones. That missed our marks, but beat predicting no change between like cases. For Si₃N₄ on the polar faces of GaN, the HSE06 barrier for holes from amorphous Si₃N₄ into GaN, at its (0001) face, is 0.10 eV (23%) over the median of 4 laboratories' measurements, which span 1.6 eV. For Si₃N₄ on the polar faces of GaN, the HSE06 barrier for holes from GaN into amorphous Si₃N₄, at its (000-1) face, is 0.51 eV (11% of the latter layer's calculated gap) under the median of 2 laboratories' measurements. At the nitride's K centre (a dangling bond on Si with three N behind it), HSE06 had the neutral's spin on that Si, as measured, at 6 of 6 sites, and the measured negative U at 2 of 6 sites (with no value at 1). The mean of its two levels was 1.22 eV too low (27% of the gap). This is no independent check. "}, {"for": ["25%: a vacancy of N, with Al₀.₂₅Ga₀.₇₅N"], "about": "Plane-wave PAW DFT, with waves that fade out about a cutoff of 510 eV and end at 561, the one k-point (¼, ¼, ¼) and 0.01 eV of Gaussian smearing. The meta-GGA r²SCAN and the screened hybrid HSE06 each relaxed all the atoms, at a fixed lattice. The learned potential PET-MAD proposed the forms. Each defect is in its lowest held charge, and a group such as OH is whole unless a note says otherwise. A layer's band edges are calculated apart, in the same functional on a k-mesh, and lined up by the potential at its inner atoms. They are the bulk material's, and lack a thin layer's confinement, though a monolayer's are those of the lone sheet. A crystal's have r²SCAN's shift from spin–orbit coupling, which nothing else has, and a glass's lie in the tails of its bands. Against 10 measured activation energies of H₂'s reaction with dangling bonds and of the H's loss, with zero-point terms, HSE06 was 0.35 eV off on average (16% of their size). That missed our marks, but beat predicting no change between like cases. The others' mean misses were: HISS 0.36 eV (17%), r²SCAN 0.39 eV (18%). At the Si and Ge of a channel, its barriers counted from H₂ in the gas were on average 0.33 eV too low (21%), and its energies to free an H atom 0.48 eV too high (18%). Some of the measured barriers count from H₂ dissolved in the oxide, which could move that first error by 0.1 eV (6%) either way. Those are all in Si, SiGe, SiC or SiO₂, and no other material's, passivant's or step's energy was checked. r²SCAN's anharmonic X–H stretches were on average 2.6% from 12 measured ones, some of them on free surfaces. That failed our check, as it did no better between like cases than predicting no change. Against 10 measured levels of dangling bonds at Si and SiC under SiO₂, HSE06 was 0.58 eV off on average (28% of the gap). That failed our check, as it did no better between like cases than predicting no change. On Si its +1/0 levels were on average 0.31 eV too low (28%), and its 0/−1 levels 0.13 eV too high (12%). On SiC those of a C adatom over a second-layer C, which may not be the measured centre, were 2.01 eV too high (62%). On the hollow site, which was tried afterwards, its +1/0 level was 0.43 eV too low (13%), and its 0/−1 level 0.92 eV too high (28%). Against 46 measured levels of main-group defects in bulk crystals, placed in the middle of such stacks' channels, HSE06 gave a value for 43, and was 0.13 eV off on average (7% of the gap). That missed our marks, but beat predicting no change between like cases. Against 24 measured levels of transition metals placed likewise, HSE06 was 0.18 eV off on average (13% of the gap). That passed our check. Against 9 measured levels in insulators, which are less surely assigned, HSE06 gave a value for 7, and was 0.54 eV off on average (8% of the insulator's calculated gap), mostly too low. That missed our marks, but beat predicting no change between like cases. Against 36 measured valence offsets at insulators, HSE06 was 0.73 eV off on average (36% of their size), mostly too low. That missed our marks, but beat predicting no change between like cases. HSE06's isotropic hyperfine couplings were a median of 22% from 9 measured ones. That missed our marks, but beat predicting no change between like cases. For Si₃N₄ on the polar faces of Al₀.₂₅Ga₀.₇₅N, the HSE06 barrier for holes from Al₀.₂₅Ga₀.₇₅N into amorphous Si₃N₄, at its (0001) face, is 0.83 eV (19% of the latter layer's calculated gap) under one laboratory's measurement. For Si₃N₄ on the polar faces of Al₀.₂₅Ga₀.₇₅N, the HSE06 barrier for electrons from Al₀.₂₅Ga₀.₇₅N into amorphous Si₃N₄, at its (0001) face, is 0.70 eV (94%) over one laboratory's measurement. At the nitride's K centre (a dangling bond on Si with three N behind it), HSE06 had the neutral's spin on that Si, as measured, at 6 of 6 sites, and the measured negative U at 2 of 6 sites (with no value at 1). The mean of its two levels was 1.22 eV too low (27% of the gap). This is no independent check. "}], "members": [{"member": "0%: a vacancy of N, with GaN", "note": "At mid-gap HSE06 has the charge +1 when bare, and 0 with the passivant. In HSE06's charge +2 the passivant has left the vacancy's neighbours, and bonds only to N276. That charge's energies and levels are those of the open vacancy with the passivant beside it. In HSE06's charge +1 the passivant has left the vacancy's neighbours, and bonds only to N291. The stack's own H159 lies within 1.2 Å of the vacant site, so that charge's energies and levels aren't those of an open vacancy. In HSE06's charge 0 the passivant has left the vacancy's neighbours, and bonds only to N291. The stack's own H159 lies within 1.2 Å of the vacant site, so that charge's energies and levels aren't those of an open vacancy. Bare: In charge 0 the atoms ended in different forms in HSE06 and r²SCAN, so part of their difference is one of structure. Bare: In HSE06's charge +1, 0 and −1 one of the stack's own H atoms has left its bond (N153–H154), which makes another defect. Its energy and levels include that reaction. With the passivant: In charge +2 the atoms ended in different forms in HSE06 and r²SCAN, so part of their difference is one of structure. With the passivant: In HSE06's charge +2, +1 and 0 one of the stack's own H atoms has left its bond (N153–H154, Ga136–H159 and N185–H186), which makes another defect. Its energy and levels include that reaction."}, {"member": "25%: a vacancy of N, with Al₀.₂₅Ga₀.₇₅N", "note": "At mid-gap HSE06 has the charge +1 when bare, and +2 with the passivant. In HSE06's charge +2 the passivant has left the vacancy's neighbours, and bonds only to N261. That charge's energies and levels are those of the open vacancy with the passivant beside it. In HSE06's charge +1 the passivant has left the vacancy's neighbours, and bonds only to N291. That charge's energies and levels are those of the open vacancy with the passivant beside it. Bare: In HSE06's charge +1, 0 and −1 one of the stack's own H atoms has left its bond (N155–H156), which makes another defect. Its energy and levels include that reaction. With the passivant: In HSE06's charge +2 the stack has rebonded well beyond the defect, and an atom over 5 Å away has moved by over 1 Å. Its energy and levels include that rearrangement. With the passivant: In HSE06's charge +2 one of the stack's own H atoms has left its bond (N155–H156), which makes another defect. Its energy and levels include that reaction.", "HSE06": -0.74, "HISS": -0.76, "r²SCAN": -0.53}]}, {"quantity": "the level +2/+1 with the passivant, in eV over the valence edge of the material that each member names", "methods_and_checks": [{"for": ["0%: a vacancy of N, with GaN"], "about": "Plane-wave PAW DFT, with waves that fade out about a cutoff of 510 eV and end at 561, the one k-point (¼, ¼, ¼) and 0.01 eV of Gaussian smearing. The meta-GGA r²SCAN and the screened hybrid HSE06 each relaxed all the atoms, at a fixed lattice. The learned potential PET-MAD proposed the forms. Each defect is in its lowest held charge, and a group such as OH is whole unless a note says otherwise. A layer's band edges are calculated apart, in the same functional on a k-mesh, and lined up by the potential at its inner atoms. They are the bulk material's, and lack a thin layer's confinement, though a monolayer's are those of the lone sheet. A crystal's have r²SCAN's shift from spin–orbit coupling, which nothing else has, and a glass's lie in the tails of its bands. Against 10 measured activation energies of H₂'s reaction with dangling bonds and of the H's loss, with zero-point terms, HSE06 was 0.35 eV off on average (16% of their size). That missed our marks, but beat predicting no change between like cases. The others' mean misses were: HISS 0.36 eV (17%), r²SCAN 0.39 eV (18%). At the Si and Ge of a channel, its barriers counted from H₂ in the gas were on average 0.33 eV too low (21%), and its energies to free an H atom 0.48 eV too high (18%). Some of the measured barriers count from H₂ dissolved in the oxide, which could move that first error by 0.1 eV (6%) either way. Those are all in Si, SiGe, SiC or SiO₂, and no other material's, passivant's or step's energy was checked. r²SCAN's anharmonic X–H stretches were on average 2.6% from 12 measured ones, some of them on free surfaces. That failed our check, as it did no better between like cases than predicting no change. Against 10 measured levels of dangling bonds at Si and SiC under SiO₂, HSE06 was 0.58 eV off on average (28% of the gap). That failed our check, as it did no better between like cases than predicting no change. On Si its +1/0 levels were on average 0.31 eV too low (28%), and its 0/−1 levels 0.13 eV too high (12%). On SiC those of a C adatom over a second-layer C, which may not be the measured centre, were 2.01 eV too high (62%). On the hollow site, which was tried afterwards, its +1/0 level was 0.43 eV too low (13%), and its 0/−1 level 0.92 eV too high (28%). Against 46 measured levels of main-group defects in bulk crystals, placed in the middle of such stacks' channels, HSE06 gave a value for 43, and was 0.13 eV off on average (7% of the gap). That missed our marks, but beat predicting no change between like cases. Against 24 measured levels of transition metals placed likewise, HSE06 was 0.18 eV off on average (13% of the gap). That passed our check. Against 9 measured levels in insulators, which are less surely assigned, HSE06 gave a value for 7, and was 0.54 eV off on average (8% of the insulator's calculated gap), mostly too low. That missed our marks, but beat predicting no change between like cases. Against 36 measured valence offsets at insulators, HSE06 was 0.73 eV off on average (36% of their size), mostly too low. That missed our marks, but beat predicting no change between like cases. HSE06's isotropic hyperfine couplings were a median of 22% from 9 measured ones. That missed our marks, but beat predicting no change between like cases. For Si₃N₄ on the polar faces of GaN, the HSE06 barrier for holes from amorphous Si₃N₄ into GaN, at its (0001) face, is 0.10 eV (23%) over the median of 4 laboratories' measurements, which span 1.6 eV. For Si₃N₄ on the polar faces of GaN, the HSE06 barrier for holes from GaN into amorphous Si₃N₄, at its (000-1) face, is 0.51 eV (11% of the latter layer's calculated gap) under the median of 2 laboratories' measurements. At the nitride's K centre (a dangling bond on Si with three N behind it), HSE06 had the neutral's spin on that Si, as measured, at 6 of 6 sites, and the measured negative U at 2 of 6 sites (with no value at 1). The mean of its two levels was 1.22 eV too low (27% of the gap). This is no independent check. "}, {"for": ["25%: a vacancy of N, with Al₀.₂₅Ga₀.₇₅N"], "about": "Plane-wave PAW DFT, with waves that fade out about a cutoff of 510 eV and end at 561, the one k-point (¼, ¼, ¼) and 0.01 eV of Gaussian smearing. The meta-GGA r²SCAN and the screened hybrid HSE06 each relaxed all the atoms, at a fixed lattice. The learned potential PET-MAD proposed the forms. Each defect is in its lowest held charge, and a group such as OH is whole unless a note says otherwise. A layer's band edges are calculated apart, in the same functional on a k-mesh, and lined up by the potential at its inner atoms. They are the bulk material's, and lack a thin layer's confinement, though a monolayer's are those of the lone sheet. A crystal's have r²SCAN's shift from spin–orbit coupling, which nothing else has, and a glass's lie in the tails of its bands. Against 10 measured activation energies of H₂'s reaction with dangling bonds and of the H's loss, with zero-point terms, HSE06 was 0.35 eV off on average (16% of their size). That missed our marks, but beat predicting no change between like cases. The others' mean misses were: HISS 0.36 eV (17%), r²SCAN 0.39 eV (18%). At the Si and Ge of a channel, its barriers counted from H₂ in the gas were on average 0.33 eV too low (21%), and its energies to free an H atom 0.48 eV too high (18%). Some of the measured barriers count from H₂ dissolved in the oxide, which could move that first error by 0.1 eV (6%) either way. Those are all in Si, SiGe, SiC or SiO₂, and no other material's, passivant's or step's energy was checked. r²SCAN's anharmonic X–H stretches were on average 2.6% from 12 measured ones, some of them on free surfaces. That failed our check, as it did no better between like cases than predicting no change. Against 10 measured levels of dangling bonds at Si and SiC under SiO₂, HSE06 was 0.58 eV off on average (28% of the gap). That failed our check, as it did no better between like cases than predicting no change. On Si its +1/0 levels were on average 0.31 eV too low (28%), and its 0/−1 levels 0.13 eV too high (12%). On SiC those of a C adatom over a second-layer C, which may not be the measured centre, were 2.01 eV too high (62%). On the hollow site, which was tried afterwards, its +1/0 level was 0.43 eV too low (13%), and its 0/−1 level 0.92 eV too high (28%). Against 46 measured levels of main-group defects in bulk crystals, placed in the middle of such stacks' channels, HSE06 gave a value for 43, and was 0.13 eV off on average (7% of the gap). That missed our marks, but beat predicting no change between like cases. Against 24 measured levels of transition metals placed likewise, HSE06 was 0.18 eV off on average (13% of the gap). That passed our check. Against 9 measured levels in insulators, which are less surely assigned, HSE06 gave a value for 7, and was 0.54 eV off on average (8% of the insulator's calculated gap), mostly too low. That missed our marks, but beat predicting no change between like cases. Against 36 measured valence offsets at insulators, HSE06 was 0.73 eV off on average (36% of their size), mostly too low. That missed our marks, but beat predicting no change between like cases. HSE06's isotropic hyperfine couplings were a median of 22% from 9 measured ones. That missed our marks, but beat predicting no change between like cases. For Si₃N₄ on the polar faces of Al₀.₂₅Ga₀.₇₅N, the HSE06 barrier for holes from Al₀.₂₅Ga₀.₇₅N into amorphous Si₃N₄, at its (0001) face, is 0.83 eV (19% of the latter layer's calculated gap) under one laboratory's measurement. For Si₃N₄ on the polar faces of Al₀.₂₅Ga₀.₇₅N, the HSE06 barrier for electrons from Al₀.₂₅Ga₀.₇₅N into amorphous Si₃N₄, at its (0001) face, is 0.70 eV (94%) over one laboratory's measurement. At the nitride's K centre (a dangling bond on Si with three N behind it), HSE06 had the neutral's spin on that Si, as measured, at 6 of 6 sites, and the measured negative U at 2 of 6 sites (with no value at 1). The mean of its two levels was 1.22 eV too low (27% of the gap). This is no independent check. "}], "members": [{"member": "0%: a vacancy of N, with GaN", "note": "In HSE06 these two charges are never the lowest together. In HSE06's charge +2 the passivant has left the vacancy's neighbours, and bonds only to N276. That charge's energies and levels are those of the open vacancy with the passivant beside it. In HSE06's charge +1 the passivant has left the vacancy's neighbours, and bonds only to N291. The stack's own H159 lies within 1.2 Å of the vacant site, so that charge's energies and levels aren't those of an open vacancy. In HSE06's charge 0 the passivant has left the vacancy's neighbours, and bonds only to N291. The stack's own H159 lies within 1.2 Å of the vacant site, so that charge's energies and levels aren't those of an open vacancy. Bare: In charge 0 the atoms ended in different forms in HSE06 and r²SCAN, so part of their difference is one of structure. Bare: In HSE06's charge +1, 0 and −1 one of the stack's own H atoms has left its bond (N153–H154), which makes another defect. Its energy and levels include that reaction. With the passivant: In charge +2 the atoms ended in different forms in HSE06 and r²SCAN, so part of their difference is one of structure. With the passivant: In HSE06's charge +2, +1 and 0 one of the stack's own H atoms has left its bond (N153–H154, Ga136–H159 and N185–H186), which makes another defect. Its energy and levels include that reaction."}, {"member": "25%: a vacancy of N, with Al₀.₂₅Ga₀.₇₅N", "note": "In HSE06 these two charges are never the lowest together. In HSE06's charge +2 the passivant has left the vacancy's neighbours, and bonds only to N261. That charge's energies and levels are those of the open vacancy with the passivant beside it. In HSE06's charge +1 the passivant has left the vacancy's neighbours, and bonds only to N291. That charge's energies and levels are those of the open vacancy with the passivant beside it. Bare: In HSE06's charge +1, 0 and −1 one of the stack's own H atoms has left its bond (N155–H156), which makes another defect. Its energy and levels include that reaction. With the passivant: In HSE06's charge +2 the stack has rebonded well beyond the defect, and an atom over 5 Å away has moved by over 1 Å. Its energy and levels include that rearrangement. With the passivant: In HSE06's charge +2 one of the stack's own H atoms has left its bond (N155–H156), which makes another defect. Its energy and levels include that reaction.", "HSE06": 3.04, "HISS": 3.52, "TASK": 2.49, "r²SCAN": 2.36}]}, {"quantity": "the level +2/0 with the passivant, in eV over the valence edge of the material that each member names", "methods_and_checks": [{"for": ["0%: a vacancy of N, with GaN"], "about": "Plane-wave PAW DFT, with waves that fade out about a cutoff of 510 eV and end at 561, the one k-point (¼, ¼, ¼) and 0.01 eV of Gaussian smearing. The meta-GGA r²SCAN and the screened hybrid HSE06 each relaxed all the atoms, at a fixed lattice. The learned potential PET-MAD proposed the forms. Each defect is in its lowest held charge, and a group such as OH is whole unless a note says otherwise. A layer's band edges are calculated apart, in the same functional on a k-mesh, and lined up by the potential at its inner atoms. They are the bulk material's, and lack a thin layer's confinement, though a monolayer's are those of the lone sheet. A crystal's have r²SCAN's shift from spin–orbit coupling, which nothing else has, and a glass's lie in the tails of its bands. Against 10 measured activation energies of H₂'s reaction with dangling bonds and of the H's loss, with zero-point terms, HSE06 was 0.35 eV off on average (16% of their size). That missed our marks, but beat predicting no change between like cases. The others' mean misses were: HISS 0.36 eV (17%), r²SCAN 0.39 eV (18%). At the Si and Ge of a channel, its barriers counted from H₂ in the gas were on average 0.33 eV too low (21%), and its energies to free an H atom 0.48 eV too high (18%). Some of the measured barriers count from H₂ dissolved in the oxide, which could move that first error by 0.1 eV (6%) either way. Those are all in Si, SiGe, SiC or SiO₂, and no other material's, passivant's or step's energy was checked. r²SCAN's anharmonic X–H stretches were on average 2.6% from 12 measured ones, some of them on free surfaces. That failed our check, as it did no better between like cases than predicting no change. Against 10 measured levels of dangling bonds at Si and SiC under SiO₂, HSE06 was 0.58 eV off on average (28% of the gap). That failed our check, as it did no better between like cases than predicting no change. On Si its +1/0 levels were on average 0.31 eV too low (28%), and its 0/−1 levels 0.13 eV too high (12%). On SiC those of a C adatom over a second-layer C, which may not be the measured centre, were 2.01 eV too high (62%). On the hollow site, which was tried afterwards, its +1/0 level was 0.43 eV too low (13%), and its 0/−1 level 0.92 eV too high (28%). Against 46 measured levels of main-group defects in bulk crystals, placed in the middle of such stacks' channels, HSE06 gave a value for 43, and was 0.13 eV off on average (7% of the gap). That missed our marks, but beat predicting no change between like cases. Against 24 measured levels of transition metals placed likewise, HSE06 was 0.18 eV off on average (13% of the gap). That passed our check. Against 9 measured levels in insulators, which are less surely assigned, HSE06 gave a value for 7, and was 0.54 eV off on average (8% of the insulator's calculated gap), mostly too low. That missed our marks, but beat predicting no change between like cases. Against 36 measured valence offsets at insulators, HSE06 was 0.73 eV off on average (36% of their size), mostly too low. That missed our marks, but beat predicting no change between like cases. HSE06's isotropic hyperfine couplings were a median of 22% from 9 measured ones. That missed our marks, but beat predicting no change between like cases. For Si₃N₄ on the polar faces of GaN, the HSE06 barrier for holes from amorphous Si₃N₄ into GaN, at its (0001) face, is 0.10 eV (23%) over the median of 4 laboratories' measurements, which span 1.6 eV. For Si₃N₄ on the polar faces of GaN, the HSE06 barrier for holes from GaN into amorphous Si₃N₄, at its (000-1) face, is 0.51 eV (11% of the latter layer's calculated gap) under the median of 2 laboratories' measurements. At the nitride's K centre (a dangling bond on Si with three N behind it), HSE06 had the neutral's spin on that Si, as measured, at 6 of 6 sites, and the measured negative U at 2 of 6 sites (with no value at 1). The mean of its two levels was 1.22 eV too low (27% of the gap). This is no independent check. "}, {"for": ["25%: a vacancy of N, with Al₀.₂₅Ga₀.₇₅N"], "about": "Plane-wave PAW DFT, with waves that fade out about a cutoff of 510 eV and end at 561, the one k-point (¼, ¼, ¼) and 0.01 eV of Gaussian smearing. The meta-GGA r²SCAN and the screened hybrid HSE06 each relaxed all the atoms, at a fixed lattice. The learned potential PET-MAD proposed the forms. Each defect is in its lowest held charge, and a group such as OH is whole unless a note says otherwise. A layer's band edges are calculated apart, in the same functional on a k-mesh, and lined up by the potential at its inner atoms. They are the bulk material's, and lack a thin layer's confinement, though a monolayer's are those of the lone sheet. A crystal's have r²SCAN's shift from spin–orbit coupling, which nothing else has, and a glass's lie in the tails of its bands. Against 10 measured activation energies of H₂'s reaction with dangling bonds and of the H's loss, with zero-point terms, HSE06 was 0.35 eV off on average (16% of their size). That missed our marks, but beat predicting no change between like cases. The others' mean misses were: HISS 0.36 eV (17%), r²SCAN 0.39 eV (18%). At the Si and Ge of a channel, its barriers counted from H₂ in the gas were on average 0.33 eV too low (21%), and its energies to free an H atom 0.48 eV too high (18%). Some of the measured barriers count from H₂ dissolved in the oxide, which could move that first error by 0.1 eV (6%) either way. Those are all in Si, SiGe, SiC or SiO₂, and no other material's, passivant's or step's energy was checked. r²SCAN's anharmonic X–H stretches were on average 2.6% from 12 measured ones, some of them on free surfaces. That failed our check, as it did no better between like cases than predicting no change. Against 10 measured levels of dangling bonds at Si and SiC under SiO₂, HSE06 was 0.58 eV off on average (28% of the gap). That failed our check, as it did no better between like cases than predicting no change. On Si its +1/0 levels were on average 0.31 eV too low (28%), and its 0/−1 levels 0.13 eV too high (12%). On SiC those of a C adatom over a second-layer C, which may not be the measured centre, were 2.01 eV too high (62%). On the hollow site, which was tried afterwards, its +1/0 level was 0.43 eV too low (13%), and its 0/−1 level 0.92 eV too high (28%). Against 46 measured levels of main-group defects in bulk crystals, placed in the middle of such stacks' channels, HSE06 gave a value for 43, and was 0.13 eV off on average (7% of the gap). That missed our marks, but beat predicting no change between like cases. Against 24 measured levels of transition metals placed likewise, HSE06 was 0.18 eV off on average (13% of the gap). That passed our check. Against 9 measured levels in insulators, which are less surely assigned, HSE06 gave a value for 7, and was 0.54 eV off on average (8% of the insulator's calculated gap), mostly too low. That missed our marks, but beat predicting no change between like cases. Against 36 measured valence offsets at insulators, HSE06 was 0.73 eV off on average (36% of their size), mostly too low. That missed our marks, but beat predicting no change between like cases. HSE06's isotropic hyperfine couplings were a median of 22% from 9 measured ones. That missed our marks, but beat predicting no change between like cases. For Si₃N₄ on the polar faces of Al₀.₂₅Ga₀.₇₅N, the HSE06 barrier for holes from Al₀.₂₅Ga₀.₇₅N into amorphous Si₃N₄, at its (0001) face, is 0.83 eV (19% of the latter layer's calculated gap) under one laboratory's measurement. For Si₃N₄ on the polar faces of Al₀.₂₅Ga₀.₇₅N, the HSE06 barrier for electrons from Al₀.₂₅Ga₀.₇₅N into amorphous Si₃N₄, at its (0001) face, is 0.70 eV (94%) over one laboratory's measurement. At the nitride's K centre (a dangling bond on Si with three N behind it), HSE06 had the neutral's spin on that Si, as measured, at 6 of 6 sites, and the measured negative U at 2 of 6 sites (with no value at 1). The mean of its two levels was 1.22 eV too low (27% of the gap). This is no independent check. "}], "members": [{"member": "0%: a vacancy of N, with GaN", "note": "In HSE06's charge +2 the passivant has left the vacancy's neighbours, and bonds only to N276. That charge's energies and levels are those of the open vacancy with the passivant beside it. In HSE06's charge +1 the passivant has left the vacancy's neighbours, and bonds only to N291. The stack's own H159 lies within 1.2 Å of the vacant site, so that charge's energies and levels aren't those of an open vacancy. In HSE06's charge 0 the passivant has left the vacancy's neighbours, and bonds only to N291. The stack's own H159 lies within 1.2 Å of the vacant site, so that charge's energies and levels aren't those of an open vacancy. Bare: In charge 0 the atoms ended in different forms in HSE06 and r²SCAN, so part of their difference is one of structure. Bare: In HSE06's charge +1, 0 and −1 one of the stack's own H atoms has left its bond (N153–H154), which makes another defect. Its energy and levels include that reaction. With the passivant: In charge +2 the atoms ended in different forms in HSE06 and r²SCAN, so part of their difference is one of structure. With the passivant: In HSE06's charge +2, +1 and 0 one of the stack's own H atoms has left its bond (N153–H154, Ga136–H159 and N185–H186), which makes another defect. Its energy and levels include that reaction."}, {"member": "25%: a vacancy of N, with Al₀.₂₅Ga₀.₇₅N", "note": "In HSE06's charge +2 the passivant has left the vacancy's neighbours, and bonds only to N261. That charge's energies and levels are those of the open vacancy with the passivant beside it. In HSE06's charge +1 the passivant has left the vacancy's neighbours, and bonds only to N291. That charge's energies and levels are those of the open vacancy with the passivant beside it. Bare: In HSE06's charge +1, 0 and −1 one of the stack's own H atoms has left its bond (N155–H156), which makes another defect. Its energy and levels include that reaction. With the passivant: In HSE06's charge +2 the stack has rebonded well beyond the defect, and an atom over 5 Å away has moved by over 1 Å. Its energy and levels include that rearrangement. With the passivant: In HSE06's charge +2 one of the stack's own H atoms has left its bond (N155–H156), which makes another defect. Its energy and levels include that reaction.", "HSE06": 2.31, "HISS": 2.74, "TASK": 1.68, "r²SCAN": 1.68}]}, {"quantity": "the level +1/0 with the passivant, in eV over the valence edge of the material that each member names", "methods_and_checks": [{"for": ["0%: a vacancy of N, with GaN"], "about": "Plane-wave PAW DFT, with waves that fade out about a cutoff of 510 eV and end at 561, the one k-point (¼, ¼, ¼) and 0.01 eV of Gaussian smearing. The meta-GGA r²SCAN and the screened hybrid HSE06 each relaxed all the atoms, at a fixed lattice. The learned potential PET-MAD proposed the forms. Each defect is in its lowest held charge, and a group such as OH is whole unless a note says otherwise. A layer's band edges are calculated apart, in the same functional on a k-mesh, and lined up by the potential at its inner atoms. They are the bulk material's, and lack a thin layer's confinement, though a monolayer's are those of the lone sheet. A crystal's have r²SCAN's shift from spin–orbit coupling, which nothing else has, and a glass's lie in the tails of its bands. Against 10 measured activation energies of H₂'s reaction with dangling bonds and of the H's loss, with zero-point terms, HSE06 was 0.35 eV off on average (16% of their size). That missed our marks, but beat predicting no change between like cases. The others' mean misses were: HISS 0.36 eV (17%), r²SCAN 0.39 eV (18%). At the Si and Ge of a channel, its barriers counted from H₂ in the gas were on average 0.33 eV too low (21%), and its energies to free an H atom 0.48 eV too high (18%). Some of the measured barriers count from H₂ dissolved in the oxide, which could move that first error by 0.1 eV (6%) either way. Those are all in Si, SiGe, SiC or SiO₂, and no other material's, passivant's or step's energy was checked. r²SCAN's anharmonic X–H stretches were on average 2.6% from 12 measured ones, some of them on free surfaces. That failed our check, as it did no better between like cases than predicting no change. Against 10 measured levels of dangling bonds at Si and SiC under SiO₂, HSE06 was 0.58 eV off on average (28% of the gap). That failed our check, as it did no better between like cases than predicting no change. On Si its +1/0 levels were on average 0.31 eV too low (28%), and its 0/−1 levels 0.13 eV too high (12%). On SiC those of a C adatom over a second-layer C, which may not be the measured centre, were 2.01 eV too high (62%). On the hollow site, which was tried afterwards, its +1/0 level was 0.43 eV too low (13%), and its 0/−1 level 0.92 eV too high (28%). Against 46 measured levels of main-group defects in bulk crystals, placed in the middle of such stacks' channels, HSE06 gave a value for 43, and was 0.13 eV off on average (7% of the gap). That missed our marks, but beat predicting no change between like cases. Against 24 measured levels of transition metals placed likewise, HSE06 was 0.18 eV off on average (13% of the gap). That passed our check. Against 9 measured levels in insulators, which are less surely assigned, HSE06 gave a value for 7, and was 0.54 eV off on average (8% of the insulator's calculated gap), mostly too low. That missed our marks, but beat predicting no change between like cases. Against 36 measured valence offsets at insulators, HSE06 was 0.73 eV off on average (36% of their size), mostly too low. That missed our marks, but beat predicting no change between like cases. HSE06's isotropic hyperfine couplings were a median of 22% from 9 measured ones. That missed our marks, but beat predicting no change between like cases. For Si₃N₄ on the polar faces of GaN, the HSE06 barrier for holes from amorphous Si₃N₄ into GaN, at its (0001) face, is 0.10 eV (23%) over the median of 4 laboratories' measurements, which span 1.6 eV. For Si₃N₄ on the polar faces of GaN, the HSE06 barrier for holes from GaN into amorphous Si₃N₄, at its (000-1) face, is 0.51 eV (11% of the latter layer's calculated gap) under the median of 2 laboratories' measurements. At the nitride's K centre (a dangling bond on Si with three N behind it), HSE06 had the neutral's spin on that Si, as measured, at 6 of 6 sites, and the measured negative U at 2 of 6 sites (with no value at 1). The mean of its two levels was 1.22 eV too low (27% of the gap). This is no independent check. "}, {"for": ["25%: a vacancy of N, with Al₀.₂₅Ga₀.₇₅N"], "about": "Plane-wave PAW DFT, with waves that fade out about a cutoff of 510 eV and end at 561, the one k-point (¼, ¼, ¼) and 0.01 eV of Gaussian smearing. The meta-GGA r²SCAN and the screened hybrid HSE06 each relaxed all the atoms, at a fixed lattice. The learned potential PET-MAD proposed the forms. Each defect is in its lowest held charge, and a group such as OH is whole unless a note says otherwise. A layer's band edges are calculated apart, in the same functional on a k-mesh, and lined up by the potential at its inner atoms. They are the bulk material's, and lack a thin layer's confinement, though a monolayer's are those of the lone sheet. A crystal's have r²SCAN's shift from spin–orbit coupling, which nothing else has, and a glass's lie in the tails of its bands. Against 10 measured activation energies of H₂'s reaction with dangling bonds and of the H's loss, with zero-point terms, HSE06 was 0.35 eV off on average (16% of their size). That missed our marks, but beat predicting no change between like cases. The others' mean misses were: HISS 0.36 eV (17%), r²SCAN 0.39 eV (18%). At the Si and Ge of a channel, its barriers counted from H₂ in the gas were on average 0.33 eV too low (21%), and its energies to free an H atom 0.48 eV too high (18%). Some of the measured barriers count from H₂ dissolved in the oxide, which could move that first error by 0.1 eV (6%) either way. Those are all in Si, SiGe, SiC or SiO₂, and no other material's, passivant's or step's energy was checked. r²SCAN's anharmonic X–H stretches were on average 2.6% from 12 measured ones, some of them on free surfaces. That failed our check, as it did no better between like cases than predicting no change. Against 10 measured levels of dangling bonds at Si and SiC under SiO₂, HSE06 was 0.58 eV off on average (28% of the gap). That failed our check, as it did no better between like cases than predicting no change. On Si its +1/0 levels were on average 0.31 eV too low (28%), and its 0/−1 levels 0.13 eV too high (12%). On SiC those of a C adatom over a second-layer C, which may not be the measured centre, were 2.01 eV too high (62%). On the hollow site, which was tried afterwards, its +1/0 level was 0.43 eV too low (13%), and its 0/−1 level 0.92 eV too high (28%). Against 46 measured levels of main-group defects in bulk crystals, placed in the middle of such stacks' channels, HSE06 gave a value for 43, and was 0.13 eV off on average (7% of the gap). That missed our marks, but beat predicting no change between like cases. Against 24 measured levels of transition metals placed likewise, HSE06 was 0.18 eV off on average (13% of the gap). That passed our check. Against 9 measured levels in insulators, which are less surely assigned, HSE06 gave a value for 7, and was 0.54 eV off on average (8% of the insulator's calculated gap), mostly too low. That missed our marks, but beat predicting no change between like cases. Against 36 measured valence offsets at insulators, HSE06 was 0.73 eV off on average (36% of their size), mostly too low. That missed our marks, but beat predicting no change between like cases. HSE06's isotropic hyperfine couplings were a median of 22% from 9 measured ones. That missed our marks, but beat predicting no change between like cases. For Si₃N₄ on the polar faces of Al₀.₂₅Ga₀.₇₅N, the HSE06 barrier for holes from Al₀.₂₅Ga₀.₇₅N into amorphous Si₃N₄, at its (0001) face, is 0.83 eV (19% of the latter layer's calculated gap) under one laboratory's measurement. For Si₃N₄ on the polar faces of Al₀.₂₅Ga₀.₇₅N, the HSE06 barrier for electrons from Al₀.₂₅Ga₀.₇₅N into amorphous Si₃N₄, at its (0001) face, is 0.70 eV (94%) over one laboratory's measurement. At the nitride's K centre (a dangling bond on Si with three N behind it), HSE06 had the neutral's spin on that Si, as measured, at 6 of 6 sites, and the measured negative U at 2 of 6 sites (with no value at 1). The mean of its two levels was 1.22 eV too low (27% of the gap). This is no independent check. "}], "members": [{"member": "0%: a vacancy of N, with GaN", "note": "In HSE06 these two charges are never the lowest together. In HSE06's charge +2 the passivant has left the vacancy's neighbours, and bonds only to N276. That charge's energies and levels are those of the open vacancy with the passivant beside it. In HSE06's charge +1 the passivant has left the vacancy's neighbours, and bonds only to N291. The stack's own H159 lies within 1.2 Å of the vacant site, so that charge's energies and levels aren't those of an open vacancy. In HSE06's charge 0 the passivant has left the vacancy's neighbours, and bonds only to N291. The stack's own H159 lies within 1.2 Å of the vacant site, so that charge's energies and levels aren't those of an open vacancy. Bare: In charge 0 the atoms ended in different forms in HSE06 and r²SCAN, so part of their difference is one of structure. Bare: In HSE06's charge +1, 0 and −1 one of the stack's own H atoms has left its bond (N153–H154), which makes another defect. Its energy and levels include that reaction. With the passivant: In charge +2 the atoms ended in different forms in HSE06 and r²SCAN, so part of their difference is one of structure. With the passivant: In HSE06's charge +2, +1 and 0 one of the stack's own H atoms has left its bond (N153–H154, Ga136–H159 and N185–H186), which makes another defect. Its energy and levels include that reaction.", "TASK": 0.3}, {"member": "25%: a vacancy of N, with Al₀.₂₅Ga₀.₇₅N", "note": "In HSE06 these two charges are never the lowest together. In HSE06's charge +2 the passivant has left the vacancy's neighbours, and bonds only to N261. That charge's energies and levels are those of the open vacancy with the passivant beside it. In HSE06's charge +1 the passivant has left the vacancy's neighbours, and bonds only to N291. That charge's energies and levels are those of the open vacancy with the passivant beside it. Bare: In HSE06's charge +1, 0 and −1 one of the stack's own H atoms has left its bond (N155–H156), which makes another defect. Its energy and levels include that reaction. With the passivant: In HSE06's charge +2 the stack has rebonded well beyond the defect, and an atom over 5 Å away has moved by over 1 Å. Its energy and levels include that rearrangement. With the passivant: In HSE06's charge +2 one of the stack's own H atoms has left its bond (N155–H156), which makes another defect. Its energy and levels include that reaction.", "HSE06": 1.59, "HISS": 1.96, "TASK": 0.87, "r²SCAN": 1.01}]}]}